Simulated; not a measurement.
{"formula": "NpI2Br2", "space_group": "P2/m", "property": "refractive index and optical absorption", "method": {"name": "r²SCAN+rVV10 by independent particles, moved to HSE06's gap, without excitons, local fields, phonons or spin–orbit coupling", "program": "dft", "known_error": "We have no test on magnets, and in our tests on 54 other crystals with direct gaps over 1.2 eV, it missed the refractive index measured below the gap by 3% on average."}, "notes": ["Spin–orbit coupling, which is left out, splits a partly filled f shell, and may change the gap and this spectrum markedly.", "The onsets share the error of HSE06's gap. We have no test on such magnets, and in our tests on four magnetic dioxides of actinides HSE06 missed the measured gap by 0.3 eV on average.", "The remaining notes are on the crystal's structure and ground state.", "A partly filled 5f shell has several states in r²SCAN, and a calculation can end in one that is up to 0.1 eV per atom above the lowest, with another gap and another ranking of the magnetic orders. An order of the 5f electrons can distort a crystal far more here than it really does: in our tests it strained a cubic one by 3.5%.", "The ground state's moments on neptunium are the spins alone, without the orbital moments that spin–orbit coupling brings. The real moments on neptunium, and their order, may be quite different, or they may vanish.", "r²SCAN puts the filled 5f levels of neptunium too high and the empty ones too low, so the real gap may be much wider than r²SCAN's, as it was by 1.5 to 2 eV in our tests of three dioxides.", "r²SCAN+rVV10 can choose the wrong magnetic order, or give one to a crystal that really has none."], "values": {"refractive_index_at_long_wavelengths": 2.2, "electronic_permittivity": 4.89, "refractive_index_at_589_nm": 2.69, "refractive_index_at_589_nm_by_polarisation": {"at 44° from a": 2.18, "along b": 2.24, "at 42° from c": 3.64}, "birefringence_at_long_wavelengths": 0.541, "birefringence_at_589_nm": 1.46, "abbe_number": null, "onset_of_direct_absorption_at_1_per_μm_eV": 1.87, "onset_above_band_gap_eV": 0.18, "onset_of_direct_absorption_at_10_per_μm_eV": 2.35, "direct_absorption_at_589_nm_per_μm": 6.3, "efficiency_of_an_ideal_solar_cell_0.5_μm_thick_by_direct_absorption_percent": 23.2}, "structure": {"cell": {"a": 6.64, "b": 4.28, "c": 6.891, "beta": 91.98}, "sites": [["Np", "1a", 0, 0, 0], ["I", "2m", 0.278, 0, 0.6863], ["Br", "2n", 0.2206, 0.5, 0.1799]], "relaxed_in": "r²SCAN+rVV10", "starting_structure": "a calculated one from the Alexandria database"}, "ground_state": {"method": "r²SCAN+rVV10", "program": "dft", "energy_above_hull_meV_per_atom": 78, "magnetic_order": "antiferromagnetic", "kind_of_order_is_decided_in_this_method": false}, "notes_on_the_results": {"notes": ["Every transition is moved up by 0.72 eV, which makes the least direct gap 1.72 eV, as in HSE06. The band gap in HSE06 is 1.69 eV, and without phonons nothing is absorbed between the two.", "The transition across r²SCAN+rVV10's least direct gap is forbidden or nearly so: its Kane energy 2|p|²/m is under 0.01 eV. No transition at that point up to 3.0 eV higher has a mean Kane energy of 1 eV.", "The polarisations' onsets lie close together: their spread, from where one reaches 1 per μm to where all do, is 0.02 eV.", "Up to 9 eV, the mean ε₂, smoothed by 0.1 eV, has peaks of 3.5 at 2.5 eV, 3.0 at 3.7 eV, 3.3 at 4.8 eV and 4.0 at 6.0 eV.", "Light of 589 nm lies above the direct gap, so the index there is the real part of a complex one, which we haven't tested and which can change fast with the wavelength. The mean index doesn't rise from 656 nm to 486, where it is 2.54 and 2.46, so it has no Abbe number.", "The mean indices, the absorption, its onsets and the efficiency are from n and k averaged over the three principal polarisations, whose permittivities are the eigenvalues of the complex tensor. The electronic permittivity is the mean of those eigenvalues in the static limit, and so needn't be the mean index squared. At 589 nm the three polarisations have indices of 2.18, 2.24 and 3.64, and coefficients 4πk/λ of 2.1, 3.7 and 13 per μm. Where the polarisations differ much, a real film or powder can be far from their mean, depending on its grains' size and orientation.", "Sunlight (AM1.5G) offers 22.9 mA/cm² above the band gap of 1.69 eV, of which a film 500 nm thick on a mirror, with no reflection at its front, absorbs 18.3. With only the radiative loss of a perfect absorber with that gap, a film's efficiency would be 23.2%.", "In a magnet one shift for all transitions is crude, and those within an ion's own shell, which colour many such crystals, are missing. Local fields would lower the index and the absorption most for light polarised perpendicular to its chains. With Np, spin–orbit coupling could lower the edge by anything from almost nothing to about 1.2 eV, and no value from this spectrum is corrected for that. If p, d or f levels of Np and I form a band edge, spin–orbit coupling mixes them, which can brighten a weak or forbidden transition, though not one that parity forbids. r²SCAN+rVV10 misplaces the f levels of Np, so the transitions from or to them are unreliable.", "The remaining notes are on the crystal's structure and ground state.", "The crystal's relaxation began in space group Cmmm with 5 atoms in the primitive cell, and didn't keep that symmetry."]}, "run_times": {"this_property": ["HSE06 single point with band energies, 2 runs (10 atoms, 3×3×3 k-mesh, bands at 8 k-points, spin-polarised): 7.1 to 11 min each on 16 vCPUs (Intel Xeon).", "PBEsol+U single point, 3 runs (10 atoms, 9 k-points, spin-polarised): 6 to 49 s each on 4 vCPUs (AMD EPYC), summing to 64 s.", "PBEsol+U search for the lowest filling of the orbitals (10 atoms, 9 k-points, spin-polarised, light settings): 1.7 min on 4 vCPUs (AMD EPYC).", "r²SCAN+rVV10 single point with independent-particle optics, 2 runs (10 atoms, 105 k-points, spin-polarised): 3.4 min (1 k-point for the optics, 42 empty bands) and 11 min (90 empty bands, k·p interpolation between the k-points) on 16 vCPUs.", "Together these used 8.8 vCPU-hours."]}}